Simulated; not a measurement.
{"formula": "KRaBiO4", "space_group": "I4mm", "property": "electric field gradients and quadrupole couplings", "method": {"name": "r²SCAN", "program": "dft", "known_error": "In our tests on 74 crystals, 83 quadrupole couplings of various elements lay typically 10% from the measured ones, and within 25% four times in five, though small ones can be far off."}, "notes": ["The gradients are for atoms at rest. Vzz is the tensor's principal value of largest size. A coupling is the size of eQVzz/h, for the isotope's tabulated quadrupole moment Q (Stone, IAEA, INDC(NDS)-0833, 2021, and for Bi arXiv:2503.19488). A site's number counts its element's sites in the structure's order. The gradients are calculated with harder PAW data than usual, which can change the gradients at elements other than Bi by about a tenth.", "Spin–orbit coupling is left out, which can move the gradients at and beside Bi. In our tests it moved some heavy elements' by next to nothing, and Bi's in Bi₂Se₃ by over half.", "The remaining notes are on the crystal's structure and ground state.", "Nearly all the compounds of Ra from which the hull is built are copies of like elements' compounds, so a missing competing phase is likelier than usual.", "The gap in r²SCAN is typically 20 to 30% too narrow, by our tests."], "structure": {"cell": {"a": 4.279, "c": 13.565}, "sites": [["K", "2a", 0, 0, 0], ["Ra", "2a", 0, 0, 0.2964], ["Bi", "2a", 0, 0, 0.6401], ["O", "2a", 0, 0, 0.4912], ["O", "2a", 0, 0, 0.7934], ["O", "4b", 0, 0.5, 0.1506]], "relaxed_in": "r²SCAN", "starting_structure": "a guess, made by putting other elements into another crystal's structure, with its cell estimated from like compounds, by learned potentials and a fit to DFT's volumes"}, "values": {"sites": {"K": {"Vzz_1e21_V_per_m2": 0.162, "asymmetry": 0.0, "isotope": "39K", "quadrupole_coupling_size_MHz": 0.237, "highest_NQR_line_MHz": 0.118}, "Ra": {"Vzz_1e21_V_per_m2": -10.9, "asymmetry": 0.0}, "Bi": {"Vzz_1e21_V_per_m2": -44.9, "asymmetry": 0.0, "Vzz_axis": "along c (towards a neighbouring O)", "isotope": "209Bi", "quadrupole_coupling_size_MHz": 458, "highest_NQR_line_MHz": 76.3}, "O1": {"Vzz_1e21_V_per_m2": 14.8, "asymmetry": 0.0, "isotope": "17O", "quadrupole_coupling_size_MHz": 9.17, "highest_NQR_line_MHz": 2.75}, "O2": {"Vzz_1e21_V_per_m2": 13.9, "asymmetry": 0.0, "isotope": "17O", "quadrupole_coupling_size_MHz": 8.59, "highest_NQR_line_MHz": 2.58}, "O3": {"Vzz_1e21_V_per_m2": 13.1, "asymmetry": 0.08, "isotope": "17O", "quadrupole_coupling_size_MHz": 8.13, "highest_NQR_line_MHz": 2.43}}}, "ground_state": {"method": "r²SCAN", "program": "dft", "energy_above_hull_meV_per_atom": 0, "magnetic_order": "none"}, "notes_on_the_results": {"notes": ["By Löwdin's projections, Bi's p orbital along the axis of Vzz holds 0.58 electrons, and the two across it 0.57 each on average. These counts move charge from anions to cations, so they compare only between sites with like neighbours, and to about 0.03 electron. In our tests an imbalance of under 0.2 electron followed the gradient poorly."]}, "run_times": {"this_property": ["r²SCAN single point with electric field gradients (7 atoms, 288 k-points, 800 eV cutoff): 29 s on 4 vCPUs (Intel Xeon).", "r²SCAN single point (7 atoms, 288 k-points): 10 s on 4 vCPUs (AMD EPYC).", "Together these used 2.6 vCPU-minutes."]}}